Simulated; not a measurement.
{"property": "formation energy and charge levels of a defect in a 2D semiconductor or insulator", "host": "monolayer ZrSe₂ (1T)", "formula": "ZrSe2", "defect": "vanadium (V) on a site of Zr", "symbol": "V_Zr", "series": ["Atoms on a site of Zr, in monolayer ZrSe₂, with what is put in changing", "Monolayers with V on the site of a cation, with the host changing"], "method": "Plane-wave PAW DFT in our DFT code, on a free-standing monolayer that repeats only in its plane, with no symmetry and no vibrations. r²SCAN+rVV10 made 75 rough relaxations in a cell of 36 sites at one k-point, from different sites, remade bonds, random moves and net spins, and from the lowest neutral shapes among 120 relaxations in the learned potential PET-MAD and in another. r²SCAN+rVV10 relaxed the lowest few at each charge in the main cell of 108 sites at Γ, and HSE06, which has no dispersion here, relaxed the lowest few of those, and each charge's shape at the next. r²SCAN+rVV10 also tried HSE06's lowest. rev-vdW-DF2 relaxed only r²SCAN+rVV10's lowest, or failing that HSE06's. Each of these three functionals has its own lattice, which is held. Forces were brought under 0.025 eV/Å. The charges from −2 to +2 were tried. The screened hybrid is a single point on HSE06's structure. It is r²SCAN with a share of exact exchange that follows the sheet's calculated screening, from 7% at short range to 100% at long range. Spin–orbit coupling is only in the values that name it, which are single points with any moment along the normal. Each listed charge's lowest state in the main cell was tested by our DFT code's search for lower electronic states. A charged cell is corrected to a lone defect by our own form of the dielectric-slab correction (after Komsa and others, Phys. Rev. X 4, 031044), with r²SCAN+rVV10's static polarisabilities and the far atoms' potentials.", "lab_check_and_known_error": "This kind missed its lab check for levels, sites and ionisation energies, and passed it for the type of doping. The levels were measured by tunnelling in Mo and W dichalcogenides on substrates, while these sheets are free, and are themselves uncertain by 0.1 to 0.35 eV. With spin–orbit shifts added, HSE06's one-electron levels missed 21 measured depths by 0.30 eV on average (14% of the gap, against a mark of 10%), mostly by being shallower, and ordered 87% of clearly different pairs rightly. Its charge transition levels missed 12 by 0.29 eV (15%), the screened hybrid's by 0.27 (14%), and both ordered only 55% rightly. HSE06 had the measured type of doping in 24 of 26 cases, and the site, shape or spin in 10 of 14, some of them measured on thicker crystals, and two hosts' ionisation energies missed by 3% on average. Before doubtful measurements were set aside those were 25 of 29, 10 of 15 and, for three hosts, 6%. No formation energy was checked against a measurement. In r²SCAN+rVV10, and mostly in Mo and W dichalcogenides, a cell about twice as large moved formation energies and levels by 0.02 eV on average (under 1% of the mean energy or gap), though a shallow carrier's can move by 0.2. In that functional VASP repeated 49 formation energies to 0.02 eV on average (0.7% of their mean size), and 99 levels to under 0.01 eV (0.3% of the gap). In 59 cases from across this kind, a search with three times the starts found an HSE06 state that was over 0.1 eV lower (4% of a typical gap) at 10 of 195 charges, by up to 0.85 eV, though at none in a Mo or W dichalcogenide.", "definitions": "A defect counts as named while its guests stay near their sites and no other atom leaves its own by most of a bond. Other defects of the same atoms, such as swaps, weren't searched in full. Charge transition levels are thermodynamic, between the lowest shapes and spins found at each charge, and include the weakly screened energy of charging a sheet in vacuum. Of the band gaps, only the screened hybrid's and G₀W₀'s have that energy too, so a level just beyond another method's edge (a negative depth) can be inside a free sheet's gap. The screened hybrid's depths can be a few tenths of an eV too large, as its gap is mostly wider than G₀W₀'s and lacks spin–orbit coupling. A substrate or a dielectric would narrow the gap, and make donors and acceptors shallower. A carrier spreads over the cell if its mean weight on the outer half of the atoms is over 60% of that on all. A charge that is only such a carrier isn't counted, and a method that doesn't hold a charge has no value for its levels. A defect that is positive at mid-gap acts as a donor, and one that is negative as an acceptor, while a neutral one may still be a deep trap. There two charges are given where a level lies within 0.1 eV, and a neutral defect's spread carrier counts as given up. The screening length is 2π times the in-plane polarisability. One-electron levels are Kohn–Sham eigenvalues above that method's valence band, aligned by the far atoms with no charge correction. They're among the ten bands on either side of the last filled one, less those that spread over the cell. Without spin or spin–orbit coupling each holds two electrons. HSE06's solid reservoirs have r²SCAN+rVV10's cells, which are scaled to its own minimum unless they hold layers, chains or molecules. In a limit that is rich in one of the host's elements, the monolayer sets the other's, and no further compound is considered. A method in which the monolayer is unstable against its elements has no such limits. Heights count from the bent sheet, and nearest atoms are in Å from the defect's middle, with z along the normal. Moments are Hirshfeld's. A small v is a vacancy.", "notes": ["HSE06 suits metals poorly, so its formation energies that rest on metallic vanadium are less sure, though the levels don't rest on that. In HSE06, r²SCAN+rVV10 and rev-vdW-DF2 that metal has a cohesion of about 3.5, 4.9 and 5.6 eV an atom.", "V_Zr(+1) is counted, in r²SCAN+rVV10 and the runs that start from it, with a net spin of 0 μB and another shape. There: One V lies 0.25 Å along the normal and 0.25 Å sideways from a site of Zr, with 6 Se at 2.30, 2.50 (×3), 2.51 and 3.00 Å and 4 Zr at 3.66 (×2) and 3.79 (×2) Å.", "V_Zr(0) is counted, in r²SCAN+rVV10 and the runs that start from it, with a net spin of 1 μB.", "V_Zr(0) has a spin that may depend on the cell and its k-point, since carriers spread over the cell.", "In the screened hybrid the charge +2 is stable over less than 0.15 eV, which is within the method's error."], "host_values": {"lattice_constants_Å": {"HSE06": [3.792], "r²SCAN+rVV10": [3.793], "rev-vdW-DF2": [3.777]}, "bonds_in_HSE06_Å": {"Zr–Se": [2.69]}, "band_gap_eV": {"HSE06": 1.21, "screened hybrid": 1.82, "r²SCAN+rVV10": 0.84, "rev-vdW-DF2": 0.46, "r²SCAN+rVV10 with spin–orbit coupling": 0.69, "G₀W₀ from r²SCAN, on HSE06's structure": 1.74}, "valence_band_from_the_vacuum_eV": {"HSE06": -6.18, "screened hybrid": -6.5, "r²SCAN+rVV10": -5.99, "rev-vdW-DF2": -5.76, "r²SCAN+rVV10 with spin–orbit coupling": -5.83}, "static_screening_length_in_r²SCAN+rVV10_Å": 169.1, "carriers_trapped_by_the_perfect_sheet": {"about": "In the same cells and methods, the sheet with no defect was searched for a pair of holes or of electrons that traps itself, from joined atoms and broken bonds, and in HSE06 for a single carrier, from a few distortions. A positive depth means that they are lower trapped than in the band, and a negative one that the state is metastable. No barrier to trapping was calculated, and none of this was checked against a measurement.", "states": [{"carriers": "two holes", "structure_in_HSE06": "Of the host's atoms, these have drawn together: Se–Se from 3.79 to 2.39 Å. Of the host's atoms, these have drawn apart: Se–Zr from 2.69 to 3.69 Å (×2). The sheet bends by 0.3 Å across the cell.", "transition": "(+2/0)", "above_the_valence_band_eV": {"HSE06": -0.48, "screened hybrid": -0.25, "r²SCAN+rVV10": -0.73}}]}, "formation_energy_eV_per_formula_unit": {"HSE06": -4.71, "r²SCAN+rVV10": -4.49, "rev-vdW-DF2": -3.9}}, "formation_energy_when_neutral_eV": {"caution": "Some of these results are doubtful; see the notes after them.", "from non-magnetic bcc V and hcp Zr": {"HSE06": 2.34, "r²SCAN+rVV10": 2.78, "rev-vdW-DF2": 2.65}, "on the two limits": "They are lower bounds, since a guest's own compounds with the host's elements may form first, which can raise them by several eV.", "Zr-rich, with V from non-magnetic bcc V": {"HSE06": 2.34, "r²SCAN+rVV10": 2.78, "rev-vdW-DF2": 2.65}, "Se-rich, with V from non-magnetic bcc V": {"HSE06": -2.36, "r²SCAN+rVV10": -1.71, "rev-vdW-DF2": -1.25}, "notes_on_the_results": {"caution": ["A carrier spreads over the cell, so this value depends on the cell's size. In r²SCAN+rVV10 it moves by +0.01 eV from Γ to the zone's boundary. At the charge 0, r²SCAN+rVV10 has another shape or spin than HSE06, and rev-vdW-DF2 starts from that."]}}, "states": [{"charge": 2, "method": "HSE06", "net_spin_μB": 1, "structure": "One V lies 0.55 Å sideways from a site of Zr, with 6 Se at 2.31, 2.39, 2.56, 2.58 (×2) and 2.63 Å and 3 Zr at 3.43 and 3.58 (×2) Å. Of the host's atoms, these have drawn together: Se–Se from 3.82 to 2.44 Å. The sheet bends by 0.3 Å across the cell.", "largest_moments_μB": ["V 1.17", "Se -0.09"], "Bader_charges_e": ["V +1.47"], "charge_correction_eV": 1.63, "nearest_atoms": ["V 0.00 0.00 -0.04", "Se 0.45 2.35 0.93", "Se 1.76 1.60 -0.98", "Se 0.26 -1.74 -1.54", "Se -1.69 -0.62 1.54", "Se 1.86 -0.66 1.63", "Se -1.60 1.34 -1.65", "Zr -1.77 -2.94 0.05", "Zr -3.55 0.46 -0.15", "Zr 2.15 -2.86 0.21", "Zr -1.71 3.78 -0.41", "Zr 4.07 0.44 0.40"], "next_states_found": [{"higher_by_eV": {"HSE06": 0.23}, "net_spin_μB": 1, "structure": "One V lies 0.22 Å along the normal and 0.09 Å sideways from a site of Zr, with 6 Se at 2.43 (×2), 2.56 (×3) and 2.59 Å and 2 Zr at 3.72 Å. Of the host's atoms, these have drawn together: Se–Se from 3.79 to 2.35 Å. Of the host's atoms, these have drawn apart: Se–Zr from 2.69 to 3.62 Å (×2). The sheet bends by 0.2 Å across the cell."}]}, {"charge": 1, "method": "HSE06", "net_spin_μB": 2, "structure": "One V lies 0.51 Å sideways from a site of Zr, with 6 Se at 2.44 (×2), 2.57 (×2) and 2.69 (×2) Å and 3 Zr at 3.44 and 3.50 (×2) Å. Of the host's atoms, these have drawn together: Se–Se from 3.82 to 2.44 Å. The sheet bends by 0.3 Å across the cell.", "largest_moments_μB": ["V 1.91"], "Bader_charges_e": ["V +1.39"], "charge_correction_eV": 0.41, "nearest_atoms": ["V 0.00 0.00 0.00", "Se -0.47 -2.34 -0.95", "Se -1.79 -1.58 0.96", "Se -0.24 1.86 1.55", "Se 1.73 0.73 -1.55", "Se -1.96 0.72 -1.69", "Se 1.61 -1.34 1.69", "Zr 1.72 2.98 0.00", "Zr 3.48 -0.40 0.16", "Zr -2.08 2.81 -0.16", "Zr -4.06 -0.39 -0.43", "Zr 1.70 -3.71 0.43"], "next_states_found": [{"higher_by_eV": {"HSE06": 0.34}, "net_spin_μB": 0, "structure": "One V lies 0.24 Å along the normal and 0.27 Å sideways from a site of Zr, with 6 Se at 2.27, 2.48 (×3), 2.50 and 3.00 Å and 4 Zr at 3.66 (×2) and 3.79 (×2) Å."}]}, {"charge": 0, "method": "HSE06", "net_spin_μB": 3, "structure": "One V lies on a site of Zr, with 6 Se at 2.62 Å and 6 Zr at 3.72 Å.", "largest_moments_μB": ["V 1.90"], "Bader_charges_e": ["V +1.46"], "holes_spread_over_the_cell": 1, "nearest_atoms": ["V 0.00 0.00 0.00", "Se 0.00 -2.12 -1.54", "Se 1.84 1.06 -1.54", "Se 0.00 2.12 1.54", "Se -1.84 -1.06 1.54", "Se -1.84 1.06 -1.54", "Se 1.84 -1.06 1.54", "Zr 3.71 0.00 0.00", "Zr 1.86 3.22 0.01", "Zr -1.86 3.22 0.01", "Zr -1.86 -3.22 0.00", "Zr -3.72 0.00 0.00", "Zr 1.86 -3.22 0.00"], "next_states_found": [{"higher_by_eV": {"HSE06": 0.09}, "net_spin_μB": 1, "structure": "One V lies on a site of Zr, with 6 Se at 2.52 and 2.56 (×5) Å and 6 Zr at 3.75 (×5) and 3.76 Å."}, {"higher_by_eV": {"HSE06": 0.8}, "net_spin_μB": 3, "structure": "One V lies 0.54 Å sideways from a site of Zr, with 6 Se at 2.55 (×2), 2.61 (×2) and 2.71 (×2) Å and 3 Zr at 3.26 and 3.45 (×2) Å. Of the host's atoms, these have drawn together: Se–Se from 3.82 to 2.44 Å. The sheet bends by 0.2 Å across the cell."}]}, {"charge": -1, "method": "HSE06", "net_spin_μB": 2, "structure": "One V lies on a site of Zr, with 6 Se at 2.62 Å and 6 Zr at 3.71 Å.", "largest_moments_μB": ["V 1.90"], "Bader_charges_e": ["V +1.47"], "charge_correction_eV": 0.41, "nearest_atoms": ["V 0.00 0.00 0.00", "Se 1.84 -1.06 1.54", "Se 0.00 2.12 1.54", "Se 1.84 1.06 -1.54", "Se -1.84 -1.06 1.54", "Se 0.00 -2.12 -1.54", "Se -1.84 1.06 -1.54", "Zr 1.86 3.22 0.00", "Zr -1.86 -3.21 0.00", "Zr -1.86 3.21 0.00", "Zr 1.86 -3.22 0.00", "Zr 3.71 0.00 0.00", "Zr -3.72 0.00 0.00"]}, {"charge": -2, "method": "HSE06", "net_spin_μB": 3, "structure": "One V lies on a site of Zr, with 6 Se at 2.69 Å and 6 Zr at 3.66 Å.", "largest_moments_μB": ["V 2.56"], "Bader_charges_e": ["V +1.25"], "charge_correction_eV": 1.67, "nearest_atoms": ["V 0.00 0.00 0.00", "Se 0.00 2.17 1.58", "Se 1.88 -1.09 1.58", "Se -1.88 -1.09 1.58", "Se 1.88 1.09 -1.59", "Se 0.00 -2.18 -1.59", "Se -1.88 1.09 -1.59", "Zr 1.83 -3.17 0.00", "Zr 3.66 0.00 0.00", "Zr 1.83 3.17 0.00", "Zr -1.83 -3.17 0.00", "Zr -1.83 3.17 0.00", "Zr -3.66 0.00 0.00"]}], "run_times": ["r²SCAN+rVV10 single point in our DFT code (36 atoms): 15 s on 4 vCPUs (AMD EPYC).", "r²SCAN+rVV10 rough relaxations of the search, up to eight in turn, in our DFT code, 19 runs (36 atoms): 61 to 2,252 s each on 4 vCPUs (AMD EPYC, Intel Xeon).", "relaxations with a learned potential, and not DFT (36 atoms): 12 s on one shared H100.", "relaxations with the learned potential PET-MAD, and not DFT (36 atoms): 99 s on 16 vCPUs (AMD EPYC).", "r²SCAN+rVV10 single point in our DFT code, 7 runs (108 atoms): 42 to 246 s each on 16 vCPUs (AMD EPYC, Intel Xeon).", "r²SCAN+rVV10 relaxation in our DFT code, 10 runs (108 atoms): 248 to 2,013 s each on 16 vCPUs (AMD EPYC, Intel Xeon).", "HSE06 single point in our DFT code (108 atoms): 16 s on one H200.", "HSE06 relaxation in our DFT code, 4 runs (108 atoms): 721 to 1,867 s each on 16 vCPUs (AMD EPYC, Intel Xeon).", "HSE06 relaxation in our DFT code, 9 runs (108 atoms): 18 to 59 s each on one H200.", "HSE06 relaxation in our DFT code (108 atoms): 61 s on one H100.", "HSE06 search for a lower electronic state in our DFT code, 3 runs (108 atoms): 68 to 123 s each on one H100.", "r²SCAN+rVV10 search for a lower electronic state in our DFT code, 5 runs (108 atoms): 402 to 963 s each on 16 vCPUs (AMD EPYC, Intel Xeon).", "screened hybrid single point in our DFT code (108 atoms): 32 s on one H200.", "screened hybrid single point with a search for a lower electronic state in our DFT code, 3 runs (108 atoms): 144 to 295 s each on one H100.", "rev-vdW-DF2 single point in our DFT code (108 atoms): 57 s on 16 vCPUs (AMD EPYC).", "rev-vdW-DF2 relaxation with a search for a lower electronic state in our DFT code, 5 runs (108 atoms): 138 to 426 s each on 16 vCPUs (AMD EPYC, Intel Xeon).", "r²SCAN+rVV10 spin–orbit single point in our DFT code (108 atoms): 15 s on one H200.", "r²SCAN+rVV10 spin–orbit single point with a search for a lower electronic state in our DFT code (108 atoms): 52 s on one H100.", "HSE06 search for a lower electronic state in our DFT code, in which at least one calculation stopped for want of memory, 2 runs (108 atoms): 3,030 to 7,388 s each on 16 vCPUs (Intel Xeon).", "r²SCAN+rVV10 spin–orbit single point with a search for a lower electronic state in our DFT code, 4 runs (108 atoms): 20 to 66 s each on one H200.", "HSE06 search for a lower electronic state in our DFT code, 2 runs (108 atoms): 45 to 78 s each on one H200.", "screened hybrid single point with a search for a lower electronic state in our DFT code, 2 runs (108 atoms): 114 to 163 s each on one H200."]}